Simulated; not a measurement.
{"formula": "CsScSnI6", "space_group": "P312", "property": "spin–orbit splittings at the band edges", "method": {"name": "r²SCAN with spin–orbit coupling", "program": "dft", "known_error": "In our tests on 11 semiconductors with no atom heavier than tellurium, r²SCAN's split-off energies were typically 5% under the measured ones (in Carrier and Wei, arXiv:cond-mat/0403409), while its gaps are usually too narrow, and its spin splittings have had only one test against measurement (Sakano et al., arXiv:1205.3005)."}, "notes": ["The bands, and so the gap, were made self-consistent with spin–orbit coupling, with no atom moved.", "Coordinates of k are in the reciprocal axes of the conventional cell.", "The remaining notes are on the crystal's structure and ground state.", "The gap of a halide in r²SCAN+rVV10 is typically 25 to 35% too narrow, by our tests.", "With spin–orbit coupling a gap in r²SCAN+rVV10 is usually too narrow, so it needn't be nearer the real one than the gap without."], "structure": {"cell": {"a": 7.814, "c": 8.285}, "sites": [["Cs", "1a", 0, 0, 0], ["Sc", "1d", "1/3", "2/3", 0.5], ["Sn", "1f", "2/3", "1/3", 0.5], ["I", "6l", 0.0246, 0.3781, 0.294]], "relaxed_in": "r²SCAN+rVV10", "starting_structure": "a calculated one from the Alexandria database"}, "values": {"r²SCAN_gap_without_the_coupling_eV": 2.28, "r²SCAN_gap_with_the_coupling_eV": 2.12, "valence_top_at": "near k = (0.67, −0.33, 0.33)", "conduction_bottom_at": "near k = (0.17, 0.17, 0)", "valence_spin_splitting_meV": 180, "conduction_spin_splitting_meV": 30}, "ground_state": {"method": "r²SCAN+rVV10", "program": "dft", "energy_above_hull_meV_per_atom": 57, "magnetic_order": "none"}, "notes_on_the_results": {"notes": ["Without the coupling, neither edge is a threefold level that lies clear of the other bands, so no split-off energy is given.", "Spins at the valence edge: the band's two branches lie 180 meV apart, with their spins along [0 0 1]. The edge is a valley away from the k-points at which time reversal makes them meet, so it has no linear coefficient. Of such points the band comes nearest to the edge at L, 133 meV lower, near which its branches part by 2αk, with α of 0.66 eV Å roughly along [0 1 0], 0.34 along [2 1 0], and next to nothing at right angles to both.", "Spins at the conduction edge: the band's two branches lie 30 meV apart. The edge is a valley away from the k-points at which time reversal makes them meet, so it has no linear coefficient. Of such points the band comes nearest to the edge at M, 43 meV higher, near which its branches part by 2αk, with α of 0.14 eV Å along [2 1 0], 0.05 roughly along [0 1 0], and next to nothing at right angles to both."]}, "run_times": {"this_property": ["r²SCAN single point, 2 runs (9 atoms): 5 s (3×3×3 k-mesh) and 11 s (5×5×5 k-mesh) on 4 vCPUs (AMD EPYC).", "r²SCAN single point with band energies, 3 runs (9 atoms, 3×3×3 k-mesh): from 10 s (bands at 24 k-points) to 14 s (bands at 39 k-points) on 4 vCPUs (AMD EPYC), summing to 35 s.", "r²SCAN+SOC single point with band energies (9 atoms, 3×3×3 k-mesh, with a search for the band edges over many further k-points): 28 s on 16 vCPUs (AMD EPYC).", "Together these used 11 vCPU-minutes."]}}